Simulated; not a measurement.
{"formula": "ScZnAlGe2", "space_group": "P3m1", "property": "relaxed structure and formation energy", "method": {"name": "r²SCAN", "program": "dft", "known_error": "On alloys and other crystals with few anions or none in our tests, it missed measured formation enthalpies by 0.05 eV per atom and volumes by 1.5% on average. Its competing phases and elements may have used one too. Put on one zero, their energies agreed within 0.13 meV per atom in nine of ten, but about one magnetic run in fifty ended in another state."}, "notes": ["A learned potential took the relaxation's first steps, and DFT finished it. No distortion of lower symmetry was looked for, except any that an order of spins or orbitals brings, so the crystal may be unstable against one.", "The hull is built from a list of measured and predicted phases of these elements, in the same method. Most of those were relaxed by a learned potential and then loosely by DFT, which in a few left the potential's cell as it was.", "In our tests the cohesive energies of 22 transition metals missed by 0.4 eV per atom on average, and a compound carries its elements' errors in proportion.", "The states at the Fermi level are averaged over about 0.1 eV.", "A label such as Ge1 counts that element's sites, in the structure's order.", "The formation energy is relative to hcp Sc (ferromagnetic in r²SCAN, unlike the real metal; the moments lower that metal by about 40 meV per Sc atom), hcp Zn, fcc Al and diamond Ge.", "Our list of phases has no other structure of this formula, so none was compared."], "structure": {"cell": {"a": 4.075, "c": 6.568}, "sites": [["Sc", "1a", 0, 0, 0], ["Zn", "1b", "1/3", "2/3", 0.3484], ["Al", "1c", "2/3", "1/3", 0.618], ["Ge", "1b", "1/3", "2/3", 0.7539], ["Ge", "1c", "2/3", "1/3", 0.2292]], "relaxed_in": "r²SCAN", "before_relaxation": {"source": "a guess, made by putting other elements into another crystal's structure, and relaxing or resizing it with learned potentials", "space_group": "P3m1", "cell": {"a": 4.083, "c": 6.542}, "sites": [["Sc", "1a", 0, 0, 0], ["Zn", "1b", "1/3", "2/3", 0.3462], ["Al", "1c", "2/3", "1/3", 0.6234], ["Ge", "1b", "1/3", "2/3", 0.7564], ["Ge", "1c", "2/3", "1/3", 0.2325]]}}, "values": {"formation_energy_eV_per_atom": -0.413, "energy_above_hull_meV_per_atom": 0, "cohesive_energy_eV_per_atom": 3.78, "band_gap_eV": 0.0, "states_at_fermi_level_per_eV_per_atom": 0.17, "unenhanced_sommerfeld_coefficient_mJ_per_K2_per_mol_of_atoms": 0.4, "density_g_per_cm3": 4.97, "volume_Å3_per_atom": 18.89, "magnetic_order": "none", "dimensions_of_bonding": 3, "is_polar": true, "nearest_neighbours_Å": {"Zn–Ge": 2.48, "Al–Ge": 2.52, "Sc–Ge": 2.79}, "neighbours": {"Sc": "6 Ge (3 at 2.79 and 3 at 2.85 Å) and 3 Zn at 3.28 Å", "Zn": "4 Ge (3 at 2.48 and 1 at 2.66 Å), 3 Al at 2.94 Å and 3 Sc at 3.28 Å", "Al": "4 Ge (3 at 2.52 and 1 at 2.55 Å) and 3 Zn at 2.94 Å", "Ge1": "3 Al at 2.52 Å, 1 Zn at 2.66 Å and 3 Sc at 2.85 Å", "Ge2": "3 Zn at 2.48 Å, 1 Al at 2.55 Å and 3 Sc at 2.79 Å"}, "shortest_distances_of_other_pairs_Å": {"Sc–Al": 3.44, "Ge–Ge": 3.91}, "lowest_mixture_of_other_formulas": [{"formula": "ScAlGe", "space_group": "Cmcm", "share_of_atoms": 0.525, "formation_energy_eV_per_atom": -0.639, "structure_is_from": "the Materials Project"}, {"formula": "ScZn12", "space_group": "I4/mmm", "share_of_atoms": 0.217, "formation_energy_eV_per_atom": -0.163, "structure_is_from": "the Materials Project"}, {"formula": "Ge", "share_of_atoms": 0.2}, {"formula": "ScAl3Ge3", "space_group": "R-3", "share_of_atoms": 0.058, "formation_energy_eV_per_atom": -0.28, "structure_is_by_analogy": true}], "energy_above_that_mixture_meV_per_atom": -26}, "notes_on_the_results": {"notes": ["The relaxed crystal is itself among the listed phases, one built by analogy with a form of GdZnAlGe₂.", "No lower state came from starting with parallel spins.", "Its electrons could fill whole bands, but these overlap the next by at least 0.91 eV."]}, "run_times": {"relaxation_and_ground_state": ["The learned potential PET-MAD, first guess at the structure, which DFT may not use (5 atoms): 11 s on 4 vCPUs (Intel Xeon).", "r²SCAN single point, 5 runs (5 atoms): from 9 s (144 k-points, spin-polarised) to 15 s (1,125 k-points) on 4 vCPUs (AMD EPYC), summing to 61 s.", "r²SCAN relaxation (5 atoms, 450 k-points, 5 steps): 15 s on 4 vCPUs (AMD EPYC).", "r²SCAN single point with band energies (5 atoms, 576 k-points, bands at 274 k-points): 21 s on 4 vCPUs (AMD EPYC).", "Together these used 7.2 vCPU-minutes."]}}